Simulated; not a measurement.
{"material": "amorphous LaAlO₃", "defect": "Ga in place of La", "method": "These results are calculated by density functional theory, in the hybrid HSE06 unless a key names another functional. The film is modelled by 6 periodic cells, with no surface, which were chosen from 8 for a low energy and a wide gap. First the learned potential PET-MAD-S 1.6 quenched them from the melt at about 60 K/ps, with springs to keep hot anions from pairing. r²SCAN then aged each by keeping whichever of over 100 local disturbances lowered it, and r²SCAN+rVV10 relaxed it to zero stress. Plain r²SCAN then relaxed its atoms once more. Each site is a random La atom of a cell. The film only relaxes about the defect, and isn't melted or annealed with it, so an impurity that was there during growth may be bonded otherwise. Our plane-wave PAW DFT code relaxed each charge at fixed volume and spin, first in r²SCAN (500 eV) from distorted starts and from the neighbouring charges' structures, and then in HSE06 (450 eV) from the best of those, at the k-point (¼, ¼, ¼), with Γ too for the band edges. Spin–orbit coupling and zero-point motion are left out. Charged cells have Kumagai and Oba's correction, and vertical levels that of Gake et al., both in our own code, with the film's dielectric constants from perturbation theory in r²SCAN, at Γ in one to three of its cells.", "known_error": "In our tests, mostly on vacancies, H and main-group guests in oxides and nitrides, a site's thermodynamic level in HSE06 moved by 0.05 eV in VASP at the same structures (root mean square), by 0.2 in a cell four times as large, and by 0.2 with 60% more starts, which moved a mean of six sites by 0.1. Most hardly moved, and a few by 1 eV or more. Those starts moved HSE06's vertical levels by 0.4 eV, and formation energies in both HSE06 and r²SCAN by 0.2, apart from two sites in Si₃N₄. Where we compared them, HSE06's gaps of such cells lay from about 1.5 eV under measured ones (SiO₂ and AlN) to about 1 over (Nb₂O₅), so whether a level near an edge is in a real film's gap isn't settled.", "check_against_measurements": "In HSE06, eleven vertical levels in amorphous oxides were 0.9 eV from measured absorption, photoemission and detrapping energies (root mean square), which misses our bar of 0.6, though an absorption also has the attraction that these leave out. The error in a change was 1.2 eV, against 2.1 for predicting none. HSE06's thermodynamic levels in two silicate glasses failed against redox potentials in melts: under 80% of pairs were in order, and changes were worse than predicting none. A melt compensates each charge and these cells don't, and the errors follow the defect's charge, by about 1 eV for each unit.", "definitions": "A level is the Fermi level at which two relaxed charges are equal in energy, whatever barrier lies between them. A vertical level keeps the atoms of its first charge, and has no attraction between electron and hole. Each method's edges are its own highest filled and lowest empty levels of the same cell with nothing added. They can be tail states, and they and the film's own traps can lie on the miscoordinated atoms that a fast quench leaves. U is the level at which a charge gains an electron less that at which it loses one. It is given only at sites where every carrier is on or beside the defect, and the spin on the Ga changes in both steps with no bond between anions made or broken, so its mean needn't be the difference of the mean levels. A carrier counts as spread if under about half of it lies in a sphere of 15 atoms' volume. So small a cell can't hold a shallow, hydrogen-like state. A state with no unpaired electron is spin-restricted. Each method has its own state of each charge, which is the lowest that it found, except that one with a spread carrier has to be 0.7 eV lower to count, and one with a carrier trapped elsewhere 0.5 eV. Charges that weren't tried can be lower, as the film itself can trap further carriers. A bond is any contact within 0.45 Å of the covalent radii's sum that no third atom bridges at over 80°. Formation energies have the Fermi level at the method's own valence edge, and exchange atoms with α-Ga and double hcp La. They leave out what the glass itself gained, where undoing the defect shows a gain. If the Ga held all the change, its formal valence would be the charge plus 3. An atom's spin or share is that in its Voronoi cell.", "charges_tried": ["+1", "0", "−1", "−2"], "site": "5 of 6", "place_angstrom": [11.62, 8.39, 9.1], "bonds_of_the_La_that_was_there_in_r2scan": "O at 2.39, O at 2.47, O at 2.50, O at 2.50, O at 2.54, O at 2.54, O at 2.54 Å", "the_host_cells_atoms_by_number_of_bonds_in_r2scan": {"Al": {"4": 17, "5": 4}, "La": {"5": 2, "6": 3, "7": 13, "8": 3}, "O": {"3": 23, "4": 38, "5": 2}}, "structure_before_relaxing_made_from_the_r2scan_host": {"lattice_angstrom": [[12.096, -0.073, 0.108], [-0.079, 11.02, -0.047], [0.104, -0.046, 11.244]], "positions_angstrom": {"Al1": [0.77, 8.32, 5.55], "Al2": [2.89, 8.77, 4.11], "Al3": [4.6, 5.72, 1.09], "Al4": [5.71, 1.34, 2.55], "Al5": [9.34, 0.6, 2.74], "Al6": [5.94, 9.63, 8.11], "Al7": [11.64, 0.06, 6.78], "Al8": [9.26, 5.46, 4.61], "Al9": [7.1, 4.08, 8.03], "Al10": [11.42, 5.72, 6.35], "Al11": [1.93, 6.3, 7.54], "Al12": [6.08, 7.78, 10.46], "Al13": [5.08, 6.49, 6.6], "Al14": [11.59, 6.5, 3.32], "Al15": [3.02, 8.82, 7.15], "Al16": [7.51, 5.33, 10.33], "Al17": [8.92, 10.6, 7.87], "Al18": [7.37, 9.77, 1.69], "Al19": [12.08, 1.27, 9.54], "Al20": [9.85, -0.16, 10.96], "Al21": [2.77, 9.16, 10.23], "La22": [2.31, 1.0, 4.18], "La23": [10.64, 4.57, 9.66], "La24": [2.7, 2.01, 0.45], "La25": [9.86, 9.1, 4.39], "La26": [9.48, 7.28, 0.85], "La27": [8.74, 2.22, 5.39], "La28": [1.43, 6.04, 11.43], "La29": [11.6, 3.18, 2.11], "La30": [7.63, 3.83, 2.19], "La31": [2.76, 5.39, 3.71], "La32": [8.23, 7.25, 7.61], "La33": [3.66, 0.78, 8.26], "La34": [4.22, 4.38, 9.4], "La35": [6.47, 6.92, 3.92], "La36": [6.75, 1.45, 10.27], "La37": [4.19, 9.48, 1.5], "La38": [0.3, 10.07, 1.31], "La39": [5.9, 10.49, 5.09], "La40": [1.32, 3.11, 7.17], "La41": [5.02, 3.24, 5.57], "O42": [11.49, 2.68, 8.63], "O43": [7.3, 10.29, 7.16], "O44": [4.6, 9.65, 7.0], "O45": [2.32, 9.49, 5.63], "O46": [11.35, 8.01, 2.48], "O47": [9.45, 2.34, 2.91], "O48": [8.75, 7.04, 5.16], "O49": [3.62, 3.14, 7.52], "O50": [7.16, 2.69, 7.01], "O51": [4.24, 8.27, 10.6], "O52": [6.11, 10.66, 2.53], "O53": [11.71, 9.58, 5.78], "O54": [2.76, 3.28, 4.66], "O55": [4.47, 2.16, 10.04], "O56": [4.62, 8.75, 3.91], "O57": [11.27, 0.91, 11.1], "O58": [-0.23, -0.1, 8.42], "O59": [3.54, 6.91, 1.84], "O60": [8.41, 5.06, 8.61], "O61": [12.29, 3.92, 11.41], "O62": [4.32, 0.97, 5.65], "O63": [11.53, 6.98, 5.07], "O64": [2.51, 9.65, 8.6], "O65": [7.77, 4.57, 4.43], "O66": [1.98, 5.44, 9.04], "O67": [6.65, 3.78, 9.73], "O68": [1.1, 1.65, 2.17], "O69": [12.77, 1.2, 6.09], "O70": [11.29, 6.51, 10.73], "O71": [5.56, -0.17, 9.3], "O72": [1.31, 8.35, 10.8], "O73": [10.83, -0.25, 2.89], "O74": [5.66, 6.04, -0.34], "O75": [2.19, 9.79, 2.88], "O76": [5.73, 5.24, 2.34], "O77": [1.04, 5.3, 6.37], "O78": [2.63, 10.62, 0.06], "O79": [8.4, 11.07, 4.15], "O80": [8.85, 0.26, 9.56], "O81": [6.43, 9.0, 0.47], "O82": [10.46, 9.27, 11.1], "O83": [8.1, 8.48, 2.64], "O84": [10.34, 4.51, 5.63], "O85": [10.87, 6.28, 7.9], "O86": [10.03, 5.63, 3.01], "O87": [1.72, 1.71, 9.43], "O88": [9.61, 9.0, 7.96], "O89": [6.29, 7.61, 6.07], "O90": [1.84, 7.41, 4.37], "O91": [8.64, 4.79, 0.24], "O92": [3.54, 7.05, 7.26], "O93": [5.81, 5.16, 7.52], "O94": [4.0, 1.18, 2.36], "O95": [3.38, 4.54, 0.5], "O96": [6.25, 8.08, 8.74], "O97": [9.91, 0.51, 6.69], "O98": [7.94, 7.06, 10.34], "O99": [1.18, 7.84, 7.22], "O100": [4.66, 5.67, 5.09], "O101": [8.62, 0.02, 1.17], "O102": [6.44, 2.14, 1.2], "O103": [12.73, 5.33, 2.68], "O104": [6.43, 2.05, 4.0], "Ga105": [11.62, 8.39, 9.1]}}, "gap_in_hse06_ev": 5.19, "gap_in_r2scan_ev": 4.09, "levels": [{"charges": "+1/0", "above_valence_edge_in_hse06_ev": 0.96, "below_conduction_edge_in_hse06_ev": 4.23, "above_valence_edge_in_r2scan_ev": 0.29, "notes_on_hse06": ["Here a carrier lies mainly on the film's atoms beyond the defect's first neighbours at charge +1, in a trap that the film has anyway or that the defect made."]}, {"charges": "0/−1", "above_valence_edge_in_hse06_ev": 4.39, "below_conduction_edge_in_hse06_ev": 0.81, "above_valence_edge_in_r2scan_ev": 3.54}, {"charges": "−1/−2", "above_valence_edge_in_hse06_ev": 3.82, "below_conduction_edge_in_hse06_ev": 1.37, "above_valence_edge_in_r2scan_ev": 3.08}, {"charges": "0/−2", "above_valence_edge_in_hse06_ev": 4.11, "below_conduction_edge_in_hse06_ev": 1.09, "above_valence_edge_in_r2scan_ev": 3.31}], "vertical_levels": [{"from_charge": "−1", "to_charge": "0", "above_valence_edge_in_hse06_ev": 1.88, "below_conduction_edge_in_hse06_ev": 3.31}, {"from_charge": "−1", "to_charge": "−2", "above_valence_edge_in_hse06_ev": 5.32, "below_conduction_edge_in_hse06_ev": -0.13, "notes_on_hse06": ["Here it lies within the conduction band."]}, {"from_charge": "−2", "to_charge": "−1", "above_valence_edge_in_hse06_ev": 1.98, "below_conduction_edge_in_hse06_ev": 3.21}], "u_by_charge_in_hse06_ev": {"−1": -0.57}, "states_in_hse06": [{"charge": "+1", "unpaired_electrons": 1, "carriers": "some trapped elsewhere in the film", "lowest_of_the_charges_tried_at_fermi_levels": "below 0.96 eV", "formation_energy_in_r2scan_ev": 5.86, "correction_included_in_hse06_ev": -0.07, "bonds_of_the_added_Ga": "O at 1.83, O at 1.86, O at 1.92, O at 1.93 Å", "atoms_with_most_spin": [{"atom": "O61", "spin": 0.69, "from_the_added_atom_angstrom": 5.8, "bonds": "La at 2.31, La at 2.56, La at 2.68, La at 3.12 Å"}, {"atom": "O70", "spin": 0.3, "from_the_added_atom_angstrom": 3.9, "bonds": "La at 2.27, La at 2.34, La at 2.36 Å"}], "other_minima": [{"uncorrected_energy_over_this_in_hse06_ev": 0.16, "unpaired_electrons": 1}], "unpaired_electrons_tried_in_either_method": [1], "starts": {"HSE06": 3, "r²SCAN": 14}, "largest_force_ev_per_angstrom": 0.029, "relaxed_positions_of_atoms_that_moved_over_0.15_angstrom": {"Al8": [9.4, 5.53, 4.55], "Al12": [6.64, 7.66, 10.53], "Al14": [11.96, 6.7, 3.44], "Al20": [9.72, -0.07, 11.04], "Al21": [2.17, 9.3, 10.09], "La26": [9.72, 7.21, 1.04], "La28": [1.71, 6.24, 11.32], "La29": [11.54, 3.51, 2.15], "La30": [7.53, 3.71, 2.21], "La32": [8.42, 7.26, 7.58], "La37": [3.98, 9.36, 1.33], "La38": [0.2, 10.26, 1.38], "La40": [1.29, 3.14, 7.31], "O43": [7.43, 10.07, 7.19], "O46": [11.44, 8.14, 2.55], "O51": [3.17, 8.06, 10.77], "O54": [2.9, 3.31, 4.51], "O61": [12.45, 3.86, 11.26], "O64": [2.54, 9.8, 8.5], "O65": [7.88, 4.69, 4.31], "O68": [0.98, 1.88, 2.2], "O70": [11.47, 5.87, 11.39], "O72": [0.56, 8.61, 10.26], "O78": [2.26, 10.65, 0.04], "O82": [10.26, 9.32, 11.05], "O85": [10.76, 6.12, 7.92], "O86": [10.3, 5.75, 3.05], "O88": [9.81, 9.03, 8.22], "O90": [1.6, 7.48, 4.18], "O91": [8.64, 4.55, 0.25], "O96": [6.4, 8.04, 8.87], "O98": [8.24, 6.93, 10.5], "O103": [12.9, 5.4, 2.67], "Ga105": [11.24, 9.17, 9.4]}}, {"charge": "0", "unpaired_electrons": 0, "lowest_of_the_charges_tried_at_fermi_levels": "above 0.96 eV and below 4.11 eV", "formation_energy_in_r2scan_ev": 6.15, "bonds_of_the_added_Ga": "O at 1.82, O at 1.86, O at 1.92, O at 1.92 Å", "unpaired_electrons_tried_in_either_method": [0], "starts": {"HSE06": 1, "r²SCAN": 17}, "largest_force_ev_per_angstrom": 0.042, "relaxed_positions_of_atoms_that_moved_over_0.15_angstrom": {"Al3": [4.82, 5.81, 1.08], "Al12": [6.62, 7.69, 10.46], "Al20": [9.74, -0.05, 11.02], "Al21": [2.2, 9.19, 10.19], "La23": [10.54, 4.63, 9.54], "La26": [9.64, 7.22, 0.94], "La32": [8.39, 7.27, 7.52], "La35": [6.31, 7.02, 3.81], "La37": [4.0, 9.37, 1.41], "La38": [0.24, 10.19, 1.42], "O43": [7.45, 10.08, 7.16], "O51": [3.06, 7.92, 11.03], "O56": [4.63, 8.89, 3.99], "O59": [4.1, 6.99, 2.16], "O61": [12.98, 3.58, 11.59], "O64": [2.71, 9.67, 8.63], "O65": [7.88, 4.44, 4.44], "O68": [0.97, 1.58, 2.27], "O70": [11.33, 5.99, 11.16], "O72": [0.55, 8.63, 10.26], "O74": [5.77, 6.13, -0.43], "O76": [6.12, 5.34, 2.16], "O78": [2.3, 10.59, 0.1], "O82": [10.23, 9.33, 11.02], "O85": [10.7, 6.15, 7.81], "O88": [9.8, 9.04, 8.2], "O89": [6.37, 7.47, 6.1], "O91": [8.63, 4.53, 0.13], "O93": [5.69, 5.05, 7.48], "O95": [3.53, 4.73, 0.56], "O98": [8.21, 6.93, 10.39], "Ga105": [11.24, 9.17, 9.38]}}, {"charge": "−1", "unpaired_electrons": 1, "carriers": "on or beside the defect", "formation_energy_in_r2scan_ev": 9.69, "correction_included_in_hse06_ev": 0.25, "bonds_of_the_added_Ga": "O at 1.91, O at 1.98, O at 1.98 Å", "atoms_with_most_spin": [{"atom": "Ga105", "spin": 0.61}], "other_minima": [{"uncorrected_energy_over_this_in_hse06_ev": 0.38, "unpaired_electrons": 1}], "unpaired_electrons_tried_in_either_method": [1], "starts": {"HSE06": 2, "r²SCAN": 17}, "largest_force_ev_per_angstrom": 0.052, "relaxed_positions_of_atoms_that_moved_over_0.15_angstrom": {"Al3": [4.78, 5.77, 1.08], "Al12": [5.83, 7.89, 10.46], "Al21": [2.62, 9.17, 10.3], "La23": [10.51, 4.69, 9.54], "La32": [8.38, 7.26, 7.65], "O59": [3.74, 6.92, 1.9], "O60": [8.33, 4.99, 8.45], "O61": [13.06, 3.53, 11.62], "O70": [11.35, 5.91, 11.25], "O72": [1.34, 8.3, 11.1], "O74": [5.8, 6.16, -0.4], "O76": [5.98, 5.34, 2.26], "O82": [10.49, 9.33, 10.89], "O85": [10.73, 6.17, 7.79], "O88": [9.7, 9.12, 8.02], "O91": [8.55, 4.54, 0.12], "O93": [5.68, 5.06, 7.47], "O95": [3.6, 4.6, 0.49], "O96": [6.4, 8.12, 8.85], "O98": [8.47, 6.84, 10.16], "Ga105": [11.27, 9.04, 9.1]}}, {"charge": "−2", "unpaired_electrons": 0, "carriers": "on or beside the defect", "lowest_of_the_charges_tried_at_fermi_levels": "above 4.11 eV", "formation_energy_in_r2scan_ev": 12.77, "correction_included_in_hse06_ev": 0.73, "bonds_of_the_added_Ga": "O at 2.15, O at 2.25 Å", "other_minima": [{"uncorrected_energy_over_this_in_hse06_ev": 0.18, "unpaired_electrons": 0}], "unpaired_electrons_tried_in_either_method": [0, 2], "starts": {"HSE06": 2, "r²SCAN": 19}, "largest_force_ev_per_angstrom": 0.034, "relaxed_positions_of_atoms_that_moved_over_0.15_angstrom": {"Al3": [4.81, 5.79, 1.05], "Al9": [6.99, 4.01, 7.92], "Al12": [5.87, 7.9, 10.45], "Al21": [2.63, 9.16, 10.31], "La23": [10.48, 4.7, 9.58], "La32": [8.4, 7.23, 7.64], "La40": [1.23, 3.12, 7.33], "O42": [11.45, 2.76, 8.81], "O54": [2.88, 3.32, 4.45], "O59": [3.81, 6.95, 1.9], "O60": [8.33, 4.94, 8.42], "O61": [13.08, 3.52, 11.62], "O67": [6.54, 3.78, 9.62], "O70": [11.33, 5.83, 11.35], "O72": [1.44, 8.27, 11.21], "O74": [5.82, 6.16, -0.44], "O76": [6.04, 5.38, 2.22], "O82": [10.39, 9.31, 11.32], "O84": [10.43, 4.44, 5.5], "O85": [10.74, 6.11, 7.78], "O88": [9.7, 9.08, 7.74], "O89": [6.36, 7.5, 6.17], "O91": [8.5, 4.37, 0.07], "O93": [5.65, 5.04, 7.45], "O95": [3.61, 4.63, 0.5], "O96": [6.48, 8.17, 8.87], "O98": [8.52, 6.74, 10.17], "Ga105": [11.45, 8.73, 8.94]}}]}